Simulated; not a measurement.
{"formula": "C18H17BrO2S", "space_group": "P-1", "property": "Bader charges", "method": {"name": "r²SCAN+rVV10, with Bader's analysis of the density", "program": "our DFT code", "known_error": "In our tests on over 100 crystals, our DFT code's and VASP's mean charges of an element differed by 0.01 e in the median, and by about 0.3 e at most, in perchlorates, where our DFT code's match a calculation with all the electrons."}, "notes": ["Sites are numbered by element in the order of the structure's list, and are given only where an element's atoms differ by 0.05 e or more.", "A Bader charge is not an oxidation state: in a salt it's usually smaller, and in an alloy it also counts how the atoms share the space.", "Our own script averages the atoms' charges, and gives any maximum of the density on a bond between two like atoms of a non-metal or metalloid to those atoms.", "The remaining notes are on the crystal's structure and ground state.", "In a crystal of molecules, the gap in r²SCAN+rVV10 was typically 35 to 45% narrower than by G₀W₀ in our tests."], "values": {"mean_charges_e": {"C": 0.02, "H": 0.05, "O": -1.25, "S": 1.4, "Br": -0.11}, "charges_of_unlike_sites_e": {"C1": -0.04, "C2": -0.12, "C3": 0.01, "C4": 0.46, "C5": -0.03, "C6": -0.17, "C7": -0.01, "C8": 0.06, "C9": -0.21, "C10": -0.04, "C11": 0.42, "C12": 0.04, "C13": 0.0, "C14": 0.02, "C15": -0.02, "C16": 0.0, "C17": -0.03, "C18": -0.02, "H1": 0.06, "H2": 0.05, "H3": 0.05, "H4": 0.09, "H5": 0.03, "H6": 0.11, "H7": 0.04, "H8": 0.02, "H9": 0.03, "H10": 0.02, "H11": 0.03, "H12": 0.1, "H13": 0.08, "H14": 0.04, "H15": 0.03, "H16": 0.08, "H17": 0.02, "O1": -1.16, "O2": -1.33}, "mean_basin_volumes_Å3": {"C": 10.2, "H": 6.6, "O": 15.7, "S": 16.2, "Br": 34.6}}, "structure": {"cell": {"a": 6.063, "b": 10.932, "c": 12.661, "alpha": 69.9, "beta": 78.35, "gamma": 77.59}, "sites": [["C", "2i", 0.0037, 0.0741, 0.0985], ["C", "2i", 0.0127, 0.7621, 0.3923], ["C", "2i", 0.0316, 0.5953, 0.3102], ["C", "2i", 0.0736, 0.5793, 0.7135], ["C", "2i", 0.0843, 0.2778, 0.9552], ["C", "2i", 0.0831, 0.5052, 0.244], ["C", "2i", 0.1137, 0.6902, 0.7439], ["C", "2i", 0.1305, 0.6982, 0.3142], ["C", "2i", 0.1485, 0.6751, 0.0354], ["C", "2i", 0.1585, 0.15, 0.0215], ["C", "2i", 0.1607, 0.442, 0.613], ["C", "2i", 0.1883, 0.2708, 0.5342], ["C", "2i", 0.2288, 0.8763, 0.8888], ["C", "2i", 0.2741, 0.3787, 0.5358], ["C", "2i", 0.3046, 0.7503, 0.9585], ["C", "2i", 0.313, 0.194, 0.4564], ["C", "2i", 0.3515, 0.7311, 0.2429], ["C", "2i", 0.3901, 0.9564, 0.7993], ["H", "2i", 0.0241, 0.2852, 0.1932], ["H", "2i", 0.0625, 0.9752, 0.1509], ["H", "2i", 0.1268, 0.7768, 0.6684], ["H", "2i", 0.2054, 0.3388, 0.8978], ["H", "2i", 0.2037, 0.1882, 0.4001], ["H", "2i", 0.2729, 0.6631, 0.7803], ["H", "2i", 0.339, 0.1102, 0.0131], ["H", "2i", 0.3262, 0.8183, 0.1685], ["H", "2i", 0.3498, 0.9717, 0.7147], ["H", "2i", 0.3747, 0.0924, 0.5051], ["H", "2i", 0.3752, 0.0545, 0.8071], ["H", "2i", 0.4253, 0.4094, 0.4789], ["H", "2i", 0.441, 0.6496, 0.212], ["H", "2i", 0.4596, 0.752, 0.2918], ["H", "2i", 0.4589, 0.2391, 0.4047], ["H", "2i", 0.4845, 0.7093, 0.9528], ["H", "2i", 0.4331, 0.0915, 0.1972], ["O", "2i", 0.2225, 0.5488, 0.6265], ["O", "2i", 0.5014, 0.5065, 0.1214], ["S", "2i", 0.2569, 0.5083, 0.1141], ["Br", "2i", 0.1345, 0.9045, 0.4023]], "relaxed_in": "r²SCAN+rVV10", "starting_structure": "a measured one from the Crystallography Open Database"}, "ground_state": {"method": "r²SCAN+rVV10", "program": "our DFT code", "energy_above_hull_meV_per_atom": 193, "magnetic_order": "none"}, "run_times": {"this_property": ["Our DFT code, r²SCAN+rVV10 single point with Bader charges (78 atoms, 64 k-points): 37 s on 16 vCPUs (AMD EPYC)."]}}